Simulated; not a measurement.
{"formula": "LaPdSbO6", "space_group": "P312", "property": "electric field gradients and quadrupole couplings", "method": {"name": "r²SCAN", "program": "dft", "known_error": "In our tests on 74 crystals, 83 quadrupole couplings of various elements lay typically 10% from the measured ones, and within 25% four times in five, though small ones can be far off."}, "notes": ["The gradients are for atoms at rest. Vzz is the tensor's principal value of largest size. A coupling is the size of eQVzz/h, for the isotope's tabulated quadrupole moment Q (Stone, IAEA, INDC(NDS)-0833, 2021).", "Spin–orbit coupling is left out, which can move the gradients at and beside Sb. In our tests it moved some heavy elements' by next to nothing, and Bi's in Bi₂Se₃ by over half.", "The remaining notes are on the crystal's structure and ground state.", "In our tests on compounds of Rh, Ir, Pd, Pt or Au with oxygen or a halogen, the gap in r²SCAN was typically 30 to 50% narrower than HSE06's, which may itself be too wide."], "values": {"sites": {"La": {"Vzz_1e21_V_per_m2": -12.6, "asymmetry": 0.0, "isotope": "139La", "quadrupole_coupling_size_MHz": 62.9, "highest_NQR_line_MHz": 13.5}, "Pd": {"Vzz_1e21_V_per_m2": null}, "Sb": {"Vzz_1e21_V_per_m2": 4.8, "asymmetry": 0.0, "Vzz_axis": "along c", "isotope": "121Sb", "quadrupole_coupling_size_MHz": 63.0, "highest_NQR_line_MHz": 18.9}, "O": {"Vzz_1e21_V_per_m2": -11.0, "asymmetry": 0.74, "isotope": "17O", "quadrupole_coupling_size_MHz": 6.79, "highest_NQR_line_MHz": 1.88}}}, "structure": {"cell": {"a": 5.232, "c": 5.237}, "sites": [["La", "1a", 0, 0, 0], ["Pd", "1d", "1/3", "2/3", 0.5], ["Sb", "1f", "2/3", "1/3", 0.5], ["O", "6l", 0.3673, 0.0014, 0.7107]], "relaxed_in": "r²SCAN", "starting_structure": "a calculated one, made by putting other elements into a structure from the Materials Project or the Crystallography Open Database and relaxing it with the learned potential PET-OMat"}, "ground_state": {"method": "r²SCAN", "program": "dft", "energy_above_hull_meV_per_atom": 0, "magnetic_order": "none"}, "notes_on_the_results": {"notes": ["In 10²¹ V/m², Vzz comes out as −0.23 (asymmetry 0.00) at Pd. That isn't given as a value, since it's what is left of large parts that cancel, on which our codes have disagreed.", "By Löwdin's projections, Sb's p orbital along the axis of Vzz holds 0.58 electrons, and the two across it 0.60 each on average. These counts move charge from anions to cations, so they compare only between sites with like neighbours, and to about 0.03 electron. In our tests an imbalance of under 0.2 electron followed the gradient poorly."]}, "run_times": {"this_property": ["r²SCAN single point with electric field gradients (9 atoms, 7×7×7 k-mesh): 15 s on 4 vCPUs (Intel Xeon).", "r²SCAN single point (9 atoms, 7×7×7 k-mesh): 14 s on 4 vCPUs (AMD EPYC).", "Together these used 1.9 vCPU-minutes."]}}